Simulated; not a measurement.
{"formula": "SrZnO2", "space_group": "Pnma", "property": "dielectric response", "method": {"name": "r²SCAN perturbation theory, at 0 K", "program": "dft", "known_error": "In our tests against measurements, in r²SCAN, electronic permittivities of main-group and closed-shell compounds were typically 4% too high (65 crystals), and static ones under 20 were 4% off (85, mostly measured at room temperature)."}, "notes": ["The indices and the reflectance, at normal incidence, hold well below the gap and above the vibrations, and the polarisability is by Clausius and Mossotti's relation. A single permittivity is a mean over directions, and the single index and the reflectance follow from the mean electronic permittivity. The principal indices are listed lowest first, and the birefringence is their spread.", "Tensors have x along a and y in the plane of a and b, and a Born tensor is that of the atom at its site's listed position, with a row for each direction of the field. An element's sites are numbered in the structure's order.", "The listed frequencies are harmonic, at Γ and transverse, with each degenerate set given once. Stability away from Γ wasn't calculated.", "The remaining notes are on the crystal's structure and ground state.", "The gap in r²SCAN is typically 20 to 30% too narrow, by our tests."], "caution": "The crystal's structure or ground state is in some doubt; see the notes after the results.", "structure": {"cell": {"a": 5.818, "b": 3.337, "c": 11.331}, "sites": [["Sr", "4c", 0.1924, 0.25, 0.1311], ["Zn", "4c", 0.2935, 0.25, 0.8689], ["O", "4c", 0.049, 0.25, 0.7418], ["O", "4c", 0.2619, 0.25, 0.4585]], "relaxed_in": "r²SCAN", "starting_structure": "a measured one from the Crystallography Open Database"}, "values": {"static_permittivity": 13.2, "electronic_permittivity": 3.88, "ionic_permittivity": 9.27, "refractive_index": 1.97, "principal_refractive_indices": [1.944, 1.973, 1.993], "birefringence": 0.049, "reflectance_below_the_gap": 0.107, "electronic_polarisability_Å3_per_formula_unit": 6.43, "static_permittivity_tensor": [[15.2, 0, 0], [0, 12.2, 0], [0, 0, 12.0]], "electronic_permittivity_tensor": [[3.78, 0, 0], [0, 3.97, 0], [0, 0, 3.89]], "born_charges_e": [{"site": "Sr", "mean": 2.47, "tensor": [[2.36, 0, 0.08], [0, 2.49, 0], [0, 0, 2.56]]}, {"site": "Zn", "mean": 1.99, "tensor": [[1.91, 0, -0.02], [0, 2.12, 0], [-0.05, 0, 1.93]]}, {"site": "O1", "mean": -2.21, "tensor": [[-2.53, 0, -0.34], [0, -1.92, 0], [-0.1, 0, -2.19]]}, {"site": "O2", "mean": -2.24, "tensor": [[-1.74, 0, -0.02], [0, -2.69, 0], [-0.1, 0, -2.29]]}], "infrared_active_frequencies_cm-1": [109, 134, 139, 166, 177, 186, 194, 223, 241, 245, 260, 319, 432, 442, 481, 504, 635], "permittivity_that_each_adds": [0.02, 0.08, 0.96, 0.41, 0.09, 0.92, 0.49, 0.06, 0.55, 2.02, 1.16, 1.51, 0.66, 0.02, 0.14, 0.15, 0.04], "other_optical_frequencies_cm-1": [42, 79, 100, 104, 115, 120, 122, 122, 128, 138, 149, 163, 205, 222, 223, 241, 247, 261, 288, 309, 369, 408, 431, 444, 445, 466, 495, 651], "highest_polar_longitudinal_frequency_cm-1": 654}, "ground_state": {"method": "r²SCAN", "program": "dft", "energy_above_hull_meV_per_atom": 0, "magnetic_order": "none"}, "notes_on_the_results": {"notes": ["Of the 9.27 that the ions add to the mean permittivity, 2.02 comes from the vibration at 245 cm⁻¹ (kinetic energy 88% O), 1.51 from that at 319 cm⁻¹ (71% O and 28% Zn) and 1.16 from that at 260 cm⁻¹ (85% O and 11% Zn). The lowest vibration that adds 0.1 or more is at 139 cm⁻¹ (47% Sr, 28% O and 25% Zn), and adds 0.96. The polar vibrations' mean frequency, weighted by what each adds and taken over inverse squares, is 219 cm⁻¹.", "The lowest optical vibration's kinetic energy is 51% Sr and 41% Zn, and the highest one's 94% O.", "The structure's symmetry forbids piezoelectricity.", "The remaining notes are on the crystal's structure and ground state.", "Learned potentials relaxed some other structures of this formula and put them higher, and DFT didn't calculate them, so one may still be lower."]}, "run_times": {"this_property": ["r²SCAN DFPT Γ-point phonons, permittivity and Born charges with their ground state (16 atoms, 64 k-points, 288-point k-mesh for the field's response in a reduced basis): 5.8 min on 16 vCPUs (AMD EPYC)."]}}